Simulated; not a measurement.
{"formula": "Mg2HfO4", "space_group": "C2/m", "property": "effective masses", "method": {"name": "r²SCAN without spin–orbit coupling or phonons, as the bare bands' conductivity masses, averaged over each edge's carriers at 300 K", "program": "The DFT code and BoltzTraP2 26.3.1", "known_error": "In our tests against HSE06 with spin–orbit coupling, r²SCAN's mean masses were 8% off for the electrons of 12 semiconductors and 13% off for the holes of nine, which were mostly too light."}, "notes": ["A carrier's mass is the harmonic mean over directions.", "The distance to the next band is the least at one k-point, among the states within 0.1 eV of the edge.", "The remaining notes are on the crystal's structure and ground state.", "The gap in r²SCAN is typically 20 to 30% too narrow, by our tests."], "values": {"electron_mass_mₑ": 0.57, "electron_masses_by_direction_mₑ": {"along b": 0.39, "at 31° from c": 0.61, "at 31° from the normal to the bc plane": 0.92}, "electron_density_of_states_mass_mₑ": 0.58, "effective_density_of_conduction_states_at_300_K_per_cm3": 1.1e+19, "conduction_bottom_at": "Γ", "distance_to_the_next_conduction_band_eV": 1.18, "hole_mass_mₑ": 1.1, "hole_masses_by_direction_mₑ": {"at 30° from the normal to the bc plane": 0.5, "along b": 1.8, "at 30° from c": 6.4}, "hole_density_of_states_mass_mₑ": 1.6, "effective_density_of_valence_states_at_300_K_per_cm3": 5.3e+19, "valence_top_at": "Γ", "distance_to_the_next_valence_band_eV": 0.28}, "structure": {"cell": {"a": 10.979, "b": 3.302, "c": 5.133, "beta": 106.39}, "sites": [["Mg", "4i", 0.3538, 0, 0.4777], ["Hf", "2a", 0, 0, 0], ["O", "4i", 0.1628, 0, 0.3217], ["O", "4i", 0.4478, 0, 0.2057]], "relaxed_in": "r²SCAN", "starting_structure": "a calculated one from the Alexandria database"}, "ground_state": {"method": "r²SCAN", "program": "dft", "energy_above_hull_meV_per_atom": 90, "magnetic_order": "none"}, "run_times": {"this_property": ["r²SCAN single point with band energies, 5 runs (7 atoms, 120 k-points): from 9 s (bands at 168 k-points) to 12 s (bands at 292 k-points) on 4 vCPUs (AMD EPYC), summing to 51 s.", "BoltzTraP2, band interpolation and Boltzmann transport (7 atoms, 4 bands, 696 irreducible k-points): 12 s on 4 vCPUs (AMD EPYC).", "Together these used 4.2 vCPU-minutes."]}}